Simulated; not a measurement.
{"formula": "Li4Sm3DyTe8", "space_group": "R-3m", "property": "band gap", "method": {"name": "HSE06, without phonons or spin–orbit coupling, but for the values that name the coupling", "program": "our DFT code", "known_error": "In our tests on six semiconductors with 4f electrons in the core, HSE06's gap was narrower than the measured one, mostly an edge of absorption, by 0.35 eV on average and by up to 0.6."}, "notes": ["Whether the gap is direct is left open, since the calculated cell is nearly 4 copies of a smaller one, whose bands it folds together.", "Real 4f levels can lie within the gap, and absorb light below it.", "The remaining notes are on the crystal's structure and ground state.", "Sm and Dy are calculated as trivalent, with their 4f electrons held in the core, so those moments and levels are left out. Their PAW files are pslibrary's, regenerated with an added f projector that was set by agreement with VASP.", "Sm's empty 4f level may really lie below the conduction band, and narrow the gap.", "The ground state's values with spin–orbit coupling are our DFT code's without it, plus the changes that VASP finds in r²SCAN, since our DFT code can't add it with our PAW files that hold 4f electrons in the core."], "caution": "The crystal's structure or ground state is in some doubt; see the notes after the results.", "structure": {"cell": {"a": 8.742, "c": 21.112}, "sites": [["Li", "3a", 0, 0, 0], ["Li", "9e", 0.5, 0, 0], ["Sm", "9d", 0.5, 0, 0.5], ["Dy", "3b", 0, 0, 0.5], ["Te", "6c", 0, 0, 0.2533], ["Te", "18h", 0.1645, 0.8355, 0.5858]], "relaxed_in": "r²SCAN+rVV10", "starting_structure": "a calculated one from the Alexandria database"}, "values": {"band_gap_eV": 1.4, "gap_type": null, "least_direct_gap_eV": null, "band_gap_with_spin_orbit_eV": 1.13}, "ground_state": {"method": "r²SCAN+rVV10", "program": "our DFT code", "energy_above_hull_meV_per_atom": 1, "band_gap_eV": 1.08, "band_gap_with_spin_orbit_eV": 0.82, "magnetic_order_without_4f_moments": "none"}, "notes_on_the_results": {"notes": ["The gap with spin–orbit coupling is HSE06's, less the 0.27 eV that the coupling takes from the gap in VASP's r²SCAN on this structure. That is only an estimate, and may be too wide, since VASP's band edges weren't searched for. The coupling can't be added in our DFT code, since our PAW files with 4f electrons in the core are only scalar-relativistic.", "The remaining notes are on the crystal's structure and ground state.", "The ground state's band edges weren't searched for again with spin–orbit coupling, so its gap with that may be too wide."]}, "run_times": {"this_property": ["Our DFT code, HSE06 single point (16 atoms, 50 k-points): 4.2 min on 16 vCPUs (Intel Xeon)."]}}